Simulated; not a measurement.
{"formula": "Li2CrV(PO4)2(OH)2", "space_group": "P-1", "property": "magnetic ground state among collinear orders", "method": {"name": "r²SCAN+U (U = 1 eV on Cr and 1 eV on V)", "program": "dft", "known_error": "On oxides and halides with a U in our tests, it told rightly whether a magnet has a net moment or is an antiferromagnet in 158 of 184, missed measured ordered moments by 0.3 μB on average, and gave an order to 10 of 11 that really have none. Its competing phases and elements may have used any of our builds. Put on one zero, their energies agreed within 0.13 meV per atom in nine of ten, but about one magnetic run in fifty ended in another state."}, "notes": ["The moments are spins alone, and a site's is that within a sphere whose radius is about 0.4 of its atom's shortest bond.", "In our tests on oxides, the gap in r²SCAN with a U missed measured ones by 0.5 eV on average, and was about as often too wide as too narrow."], "caution": "Some of these results are doubtful; see the notes after them.", "values": {"magnetic_order": "ferromagnetic", "kind_of_order_is_decided_in_this_method": false, "net_moment_μB_per_formula_unit": 5.0, "magnetisation_T": 0.34, "site_moments_μB": {"Cr": 2.47, "V": 1.55}, "list_of_orders": [{"order": "spins opposed in none of the Cr–V pairs at 3.62 Å, none of the Cr–Cr pairs at 5.11 Å and all at 5.32 Å", "energy_meV_per_magnetic_atom": 0.0}, {"order": "parallel spins", "energy_meV_per_magnetic_atom": 0}, {"order": "spins opposed in none of the Cr–V pairs at 3.62 Å, all of the Cr–Cr pairs at 5.11 Å and all at 5.32 Å", "energy_meV_per_magnetic_atom": 0.3}, {"order": "spins opposed in all of the Cr–V pairs at 3.62 Å, all of the Cr–Cr pairs at 5.11 Å and all at 5.32 Å", "energy_meV_per_magnetic_atom": 10.2}, {"order": "Cr opposed to V (spins opposed in all of the Cr–V pairs at 3.62 Å, none of the Cr–Cr pairs at 5.11 Å and none at 5.32 Å)", "energy_meV_per_magnetic_atom": 11.3}]}, "structure": {"cell": {"a": 5.113, "b": 5.315, "c": 7.248, "alpha": 106.4, "beta": 109.02, "gamma": 97.6}, "sites": [["Li", "2i", 0.2557, 0.6064, 0.6761], ["Cr", "1a", 0, 0, 0], ["V", "1b", 0, 0, 0.5], ["H", "2i", 0.3576, 0.0656, 0.8478], ["P", "2i", 0.321, 0.6351, 0.2672], ["O", "2i", 0.1115, 0.6574, 0.3819], ["O", "2i", 0.1606, 0.9555, 0.7792], ["O", "2i", 0.2637, 0.7869, 0.113], ["O", "2i", 0.3085, 0.3363, 0.1617], ["O", "2i", 0.3717, 0.2503, 0.571]], "relaxed_in": "r²SCAN+U (U = 1 eV on Cr and 1 eV on V)", "starting_structure": "a calculated one from the Materials Project"}, "ground_state": {"method": "r²SCAN+U", "program": "dft", "energy_above_hull_meV_per_atom": 2}, "notes_on_the_results": {"notes": ["By their coarse meshes of k-points, the list's energies can be several meV off.", "The magnetic order is undecided, since the lowest states are too close to rank with confidence. One of them has opposed spins and no net moment, and the values are for another.", "This is the lowest state found from 14 collinear starts. The list's distances and energies, per Cr or V atom, are from rougher runs with fewer k-points, on the structure relaxed from parallel spins. With the full k-points, and relaxed only where that promised a gain, the best other state lies within 0.1 meV per Cr or V atom of it. In the rougher runs, an opposed order at +0.3 meV per Cr or V atom has a gap in r²SCAN+U that is 0.14 eV wider than parallel spins'. The list leaves out further states, from +0.9 up.", "The electrons with a U may settle in several states, and this is the lowest that a search found in this cell."]}}